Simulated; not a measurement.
{"series": "Capture at the levels of Ni_Mg in rock-salt MgO", "what_changes": "the charge", "about": "These values are gathered from the members' own records, and the series may have further members that aren't given here. A pair of members is compared in the methods that have both. The methods disagree on it if two put it in opposite orders, each by more than any stated margin, and it's otherwise too close to tell if one is within that margin. Signs are counted likewise. A percentage is null where the mean size is within the margin. Agreement between methods doesn't show that they're right.", "quantities": [{"quantity": "the level above the valence band, in eV", "methods_and_checks": ["DFT, in supercells of 120 to 224 sites, with the screened hybrid HSE06, r²SCAN with 1/ε∞ of exact exchange (DD-r²SCAN), the middle-range hybrid HISS and plain r²SCAN. Each has its own band edges and its own curves, along the line between the two charges' minima. A small v is a vacancy. HSE06's levels passed their lab check, missing 55 measured ones, mostly in Si, Ge and GaN, by 0.13 eV on average (10% of the gap), while HISS's and r²SCAN's failed it. HSE06's differences within a host missed by 0.14 eV, nearly their own mean size, its only three in oxides were about 0.4 eV too shallow, and no gate oxide or silicon nitride was checked."], "members": [{"member": "(+2/+1)", "note": "Its own record has further notes.", "HSE06": 0.59, "DD-r²SCAN": 1.03, "HISS": 0.82, "r²SCAN": 0.33}, {"member": "(+1/0)", "note": "Its own record has further notes.", "HSE06": 1.01, "DD-r²SCAN": 1.45, "HISS": 1.28, "r²SCAN": 0.72}, {"member": "(0/-1)", "HSE06": 5.49, "DD-r²SCAN": 7.13, "HISS": 6.07, "r²SCAN": 4.87}], "agreement": {"margin": 0.03, "all methods": {"on_each_member's_sign": {"agree": 3, "disagree": 0}, "on_each_pair's_order": {"agree": 3, "disagree": 0}}, "DD-r²SCAN against HSE06": {"on_each_member's_sign": {"agree": 3, "disagree": 0}, "on_each_pair's_order": {"agree": 3, "disagree": 0}, "mean_difference": 0.84, "mean_absolute_difference_as_percent_of_the_mean_size": 35.5, "mean_absolute_difference_in_changes_between_members_as_percent_of_their_mean_size": 24.5}, "HISS against HSE06": {"on_each_member's_sign": {"agree": 3, "disagree": 0}, "on_each_pair's_order": {"agree": 3, "disagree": 0}, "mean_difference": 0.36, "mean_absolute_difference_as_percent_of_the_mean_size": 15.2, "mean_absolute_difference_in_changes_between_members_as_percent_of_their_mean_size": 7.1}, "r²SCAN against HSE06": {"on_each_member's_sign": {"agree": 3, "disagree": 0}, "on_each_pair's_order": {"agree": 3, "disagree": 0}, "mean_difference": -0.39, "mean_absolute_difference_as_percent_of_the_mean_size": 16.5, "mean_absolute_difference_in_changes_between_members_as_percent_of_their_mean_size": 7.3}}}, {"quantity": "the mean of the two charges' relaxation energies, in eV", "methods_and_checks": ["DFT, in supercells of 120 to 224 sites, with the screened hybrid HSE06, r²SCAN with 1/ε∞ of exact exchange (DD-r²SCAN), the middle-range hybrid HISS and plain r²SCAN. Each has its own band edges and its own curves, along the line between the two charges' minima. A small v is a vacancy. These missed their lab check: 20 in HSE06, mostly in GaN, were too large by 0.17 eV on average (53% of their mean), as an offset and not a factor, though changes within a host were good to 28%."], "members": [{"member": "(+2/+1)", "note": "Its own record has further notes.", "HSE06": 1.37, "DD-r²SCAN": 1.56, "HISS": 1.51, "r²SCAN": 1.18}, {"member": "(+1/0)", "note": "Its own record has further notes. r²SCAN's rests on an extended curve.", "HSE06": 1.42, "DD-r²SCAN": 1.47, "HISS": 1.59, "r²SCAN": 1.25}, {"member": "(0/-1)", "note": "r²SCAN's rests on an extended curve.", "HSE06": 1.4, "DD-r²SCAN": 1.47, "HISS": 1.48, "r²SCAN": 1.33}], "agreement": {"margin": 0.03, "all methods": {"on_each_member's_sign": {"agree": 3, "disagree": 0}, "on_each_pair's_order": {"agree": 0, "disagree": 3}}, "DD-r²SCAN against HSE06": {"on_each_member's_sign": {"agree": 3, "disagree": 0}, "on_each_pair's_order": {"agree": 0}, "mean_difference": 0.103, "mean_absolute_difference_as_percent_of_the_mean_size": 7.4, "mean_absolute_difference_in_changes_between_members_as_percent_of_their_mean_size": 280.0}, "HISS against HSE06": {"on_each_member's_sign": {"agree": 3, "disagree": 0}, "on_each_pair's_order": {"disagree": 0}, "mean_difference": 0.13, "mean_absolute_difference_as_percent_of_the_mean_size": 9.3, "mean_absolute_difference_in_changes_between_members_as_percent_of_their_mean_size": 180.0}, "r²SCAN against HSE06": {"on_each_member's_sign": {"agree": 3, "disagree": 0}, "on_each_pair's_order": {"disagree": 0}, "mean_difference": -0.143, "mean_absolute_difference_as_percent_of_the_mean_size": 10.3, "mean_absolute_difference_in_changes_between_members_as_percent_of_their_mean_size": 240.0}}}, {"quantity": "the classical barrier to capturing an electron, in eV, where the level is in the gap and the curves give one under 2.5", "methods_and_checks": ["DFT, in supercells of 120 to 224 sites, with the screened hybrid HSE06, r²SCAN with 1/ε∞ of exact exchange (DD-r²SCAN), the middle-range hybrid HISS and plain r²SCAN. Each has its own band edges and its own curves, along the line between the two charges' minima. A small v is a vacancy. These missed their lab check: half of 16 in HSE06 were 0.12 to 2.3 eV where the measured activation energy is under 0.09, so a high one doesn't show that the real capture is slow."], "members": [{"member": "(+2/+1)", "note": "Its own record has further notes. HSE06's is over 2.5."}, {"member": "(+1/0)", "note": "Its own record has further notes."}, {"member": "(0/-1)", "note": "r²SCAN's rests on an extended curve.", "HSE06": 0.02, "DD-r²SCAN": 0.0, "HISS": 0.01, "r²SCAN": 0.05}]}, {"quantity": "the classical barrier to capturing a hole, in eV, where the level is in the gap and the curves give one under 2.5", "methods_and_checks": ["DFT, in supercells of 120 to 224 sites, with the screened hybrid HSE06, r²SCAN with 1/ε∞ of exact exchange (DD-r²SCAN), the middle-range hybrid HISS and plain r²SCAN. Each has its own band edges and its own curves, along the line between the two charges' minima. A small v is a vacancy. These missed their lab check: half of 16 in HSE06 were 0.12 to 2.3 eV where the measured activation energy is under 0.09, so a high one doesn't show that the real capture is slow."], "members": [{"member": "(+2/+1)", "note": "Its own record has further notes.", "DD-r²SCAN": 0.04, "HISS": 0.08}, {"member": "(+1/0)", "note": "Its own record has further notes. HSE06's, DD-r²SCAN's, HISS's and r²SCAN's rest on an extended curve.", "HSE06": 0.02, "DD-r²SCAN": 0.0, "HISS": 0.01, "r²SCAN": 0.04}, {"member": "(0/-1)", "note": "HSE06's is over 2.5."}]}]}